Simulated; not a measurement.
{"formula": "CrCo2Rh", "space_group": "I-4m2", "property": "magnetic moments under pressure", "method": {"name": "r²SCAN, from cells of slightly less and more volume with the shape and atoms relaxed, at 0 K", "program": "dft", "known_error": "In our tests of r²SCAN on three strongly magnetic metals, the net moment's fall with pressure was within 12% of the measured one in two of them, but three times too small in YFe₂, and in 29 crystals whose d ln m/d ln V was 1 or more, another meta-GGA found no magnetic order in half, and typically differed by a factor of two in the rest."}, "notes": ["The remaining notes are on the crystal's structure and ground state.", "r²SCAN puts the magnetic metals Cr, Fe and Co too low in energy beside many of their compounds, so one that has been made can seem unstable, most of all where that element is among its competing phases.", "r²SCAN can give a metal moments that are too large, or that the real one lacks, and can choose the wrong order."], "values": {"log_moment_slope_with_log_volume": 1.27, "hydrostatic_bulk_modulus_GPa": 174}, "structure": {"cell": {"a": 3.694, "c": 7.178}, "sites": [["Cr", "2a", 0, 0, 0], ["Co", "2b", 0, 0, 0.5], ["Co", "2c", 0, 0.5, 0.25], ["Rh", "2d", 0, 0.5, 0.75]], "relaxed_in": "r²SCAN", "starting_structure": "a calculated one from the Alexandria database"}, "ground_state": {"method": "r²SCAN", "program": "dft", "energy_above_hull_meV_per_atom": 124, "magnetic_order": "ferrimagnetic"}, "notes_on_the_results": {"notes": ["With 2% less and more volume (steps of 0.02 in ln V), and the shape and atoms relaxed, in the same magnetic order, the pressure changes by +3.64 and −3.31 GPa, which is a bulk modulus of 174 GPa. Each 1% of volume changes a by 0.34% and c by 0.32%.", "The integral of the spin density's size, which is 1.90 μB per atom, changes by −2.61% when squeezed and by +2.45% when stretched, so d ln m/d ln V is 1.27. The net moment changes by +0.037 and −0.036 μB per formula unit."]}, "run_times": {"this_property": ["r²SCAN relaxation in a fixed cell, 5 runs (4 atoms, 4,500 k-points, spin-polarised, 1 step): 10 to 37 s each on 16 vCPUs, summing to 1.8 min."]}}